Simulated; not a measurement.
{"formula": "CaSn4Te5", "space_group": "Immm", "property": "infrared spectrum", "method": {"name": "r²SCAN+rVV10, from the harmonic vibrations at Γ and the Born charges, with the response to a field in r²SCAN", "program": "dft", "known_error": "In our tests of r²SCAN on 200 measured infrared and Raman lines of 41 crystals, half of the frequencies were within 1.6% and nine in ten within 7%, soft ones worst, but no intensity was compared with a measurement."}, "notes": ["By symmetry, the optical modes are 4Ag + 4B2g + 4B3g, seen in Raman spectra alone; and 5B1u + 5B2u + 5B3u, seen in infrared spectra alone.", "Only a few kinds of bond are examined in naming a mode's motion, so it may also stretch others.", "The lines are at their harmonic, transverse frequencies. Stability away from Γ wasn't calculated. Intensities are areas, averaged over directions and for a mole of the formula as it's written. A relative one has the largest as 100, and is null where symmetry forbids the line. Brackets give the direction of the field that is absorbed. Only the main shares of the kinetic energy are given.", "The remaining notes are on the crystal's structure and ground state.", "The ground state's two gaps alone don't show whether spin–orbit coupling has inverted the bands.", "With spin–orbit coupling a gap in r²SCAN+rVV10 is usually too narrow, unless the bands are inverted, so it needn't be nearer the real one than the gap without."], "caution": "Some of these results are doubtful; see the notes after them.", "values": {"infrared_active_lines": 15, "strongest_line_cm-1": 12, "its_intensity_km_per_mol": 2979, "total_intensity_km_per_mol": 8729, "highest_polar_longitudinal_frequency_cm-1": 184, "lines": [{"frequency_cm-1": 12, "symmetry": "B2u (∥ b)", "relative_intensity": 100, "raman_active": false, "kinetic_energy": "Sn 59%, Te 40%"}, {"frequency_cm-1": 24, "symmetry": "B3u (∥ a)", "relative_intensity": 82, "raman_active": false, "kinetic_energy": "Sn 60%, Te 38%"}, {"frequency_cm-1": 37, "symmetry": "B3g", "relative_intensity": null, "raman_active": true, "kinetic_energy": "Sn 67%, Te 33%"}, {"frequency_cm-1": 41, "symmetry": "B2u (∥ b)", "relative_intensity": 0, "raman_active": false, "kinetic_energy": "Sn 61%, Te 35%"}, {"frequency_cm-1": 46, "symmetry": "B2g", "relative_intensity": null, "raman_active": true, "kinetic_energy": "Sn 92%"}, {"frequency_cm-1": 47, "symmetry": "B3g", "relative_intensity": null, "raman_active": true, "kinetic_energy": "Sn 83%, Te 17%"}, {"frequency_cm-1": 54, "symmetry": "B3g", "relative_intensity": null, "raman_active": true, "kinetic_energy": "Te 58%, Sn 42%"}, {"frequency_cm-1": 54, "symmetry": "B3u (∥ a)", "relative_intensity": 2, "raman_active": false, "kinetic_energy": "Sn 79%, Te 20%"}, {"frequency_cm-1": 57, "symmetry": "B1u (∥ c)", "relative_intensity": 63, "raman_active": false, "kinetic_energy": "Sn 62%, Te 38%"}, {"frequency_cm-1": 59, "symmetry": "B2u (∥ b)", "relative_intensity": 9, "raman_active": false, "kinetic_energy": "Te 61%, Sn 27%"}, {"frequency_cm-1": 63, "symmetry": "B2g", "relative_intensity": null, "raman_active": true, "kinetic_energy": "Sn 89%"}, {"frequency_cm-1": 66, "symmetry": "Ag", "relative_intensity": null, "raman_active": true, "kinetic_energy": "Sn 63%, Te 37%"}, {"frequency_cm-1": 68, "symmetry": "B1u (∥ c)", "relative_intensity": 7, "raman_active": false, "kinetic_energy": "Te 68%, Sn 27%"}, {"frequency_cm-1": 69, "symmetry": "B2u (∥ b)", "relative_intensity": 0, "raman_active": false, "kinetic_energy": "Te 86%"}, {"frequency_cm-1": 71, "symmetry": "B3g", "relative_intensity": null, "raman_active": true, "kinetic_energy": "Te 92%"}, {"frequency_cm-1": 73, "symmetry": "B3u (∥ a)", "relative_intensity": 4, "raman_active": false, "kinetic_energy": "Te 78%"}, {"frequency_cm-1": 83, "symmetry": "B2g", "relative_intensity": null, "raman_active": true, "kinetic_energy": "Te 92%"}, {"frequency_cm-1": 88, "symmetry": "Ag", "relative_intensity": null, "raman_active": true, "kinetic_energy": "Te 56%, Sn 44%"}, {"frequency_cm-1": 94, "symmetry": "B1u (∥ c)", "relative_intensity": 0, "raman_active": false, "kinetic_energy": "Te 79%, Sn 18%"}, {"frequency_cm-1": 96, "symmetry": "B2g", "relative_intensity": null, "raman_active": true, "kinetic_energy": "Te 89%"}, {"frequency_cm-1": 98, "symmetry": "B3u (∥ a)", "relative_intensity": 1, "raman_active": false, "kinetic_energy": "Te 92%"}, {"frequency_cm-1": 102, "symmetry": "Ag", "relative_intensity": null, "raman_active": true, "kinetic_energy": "Te 63%, Sn 37%"}, {"frequency_cm-1": 118, "symmetry": "B1u (∥ c)", "relative_intensity": 2, "raman_active": false, "kinetic_energy": "Te 51%, Sn 47%"}, {"frequency_cm-1": 128, "symmetry": "Ag", "relative_intensity": null, "raman_active": true, "kinetic_energy": "Sn 56%, Te 44%"}, {"frequency_cm-1": 156, "symmetry": "B3u (∥ a)", "relative_intensity": 8, "raman_active": false, "kinetic_energy": "Ca 84%, Te 16%", "motion": "stretches Ca–Te"}, {"frequency_cm-1": 176, "symmetry": "B2u (∥ b)", "relative_intensity": 4, "raman_active": false, "kinetic_energy": "Ca 77%, Te 23%", "motion": "stretches Ca–Te"}, {"frequency_cm-1": 176, "symmetry": "B1u (∥ c)", "relative_intensity": 8, "raman_active": false, "kinetic_energy": "Ca 87%", "motion": "stretches Ca–Te"}]}, "structure": {"cell": {"a": 4.485, "b": 6.333, "c": 22.481}, "sites": [["Ca", "2a", 0, 0, 0], ["Sn", "4i", 0, 0, 0.2009], ["Sn", "4i", 0, 0, 0.3999], ["Te", "2d", 0.5, 0, 0.5], ["Te", "4j", 0.5, 0, 0.1003], ["Te", "4j", 0.5, 0, 0.3005]], "relaxed_in": "r²SCAN+rVV10", "starting_structure": "a calculated one from the Alexandria database"}, "ground_state": {"method": "r²SCAN+rVV10", "program": "dft", "energy_above_hull_meV_per_atom": 19, "magnetic_order": "none"}, "notes_on_the_results": {"notes": ["The second strongest line, at 24 cm⁻¹, is 82% as strong as the strongest, so a small error could make them change places.", "The Born charges, as means over directions and each element's atoms, are 2.45 for Ca, 6.52 for Sn and −5.71 for Te. A line's dipole needn't follow from the mean Born charges, since their principal values run from 1.43 to 3.66 for Ca, from 4.67 to 7.39 for Sn and from −7.18 to −2.17 for Te.", "The polar mode at 12 cm⁻¹ is so soft that a small error in the forces would move it far.", "The lowest vibration at Γ, at 12 cm⁻¹, is too near zero to tell whether the crystal would distort.", "Spin–orbit coupling may invert the bands, and these values, which leave it out, could then be far off.", "The remaining notes are on the crystal's structure and ground state.", "In r²SCAN+rVV10, a gap as narrow as this crystal's is often half the real one, or less."]}, "run_times": {"this_property": ["r²SCAN+rVV10 finite-difference Γ-point phonons with their ground state, 2 runs (10 atoms): 2.4 min (120 k-points) and 6.5 min (480 k-points) on 16 vCPUs (Intel Xeon).", "r²SCAN DFPT permittivity and Born charges with their ground state (10 atoms, 120 k-points, 540-point k-mesh for the density and further k-points of its own for the field's response): 3.8 min on 16 vCPUs (AMD EPYC).", "Together these used 3.4 vCPU-hours."]}}